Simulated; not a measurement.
{"series": "Loss of NH3 from MH2(NH3) as a neutral molecule, in the gas", "what_changes": "the central atom, M", "about": "These values are gathered from the members' own records, and the series may have further members that aren't given here. A pair of members is compared in the methods that have both. The methods disagree on it if two put it in opposite orders, each by more than any stated margin, and it's otherwise too close to tell if one is within that margin. Signs are counted likewise. A percentage is null where the mean size is within the margin. Agreement between methods doesn't show that they're right.", "quantities": [{"quantity": "the reaction's enthalpy at 298 K, in kJ/mol", "methods_and_checks": ["Single points, in Gaussian bases, on PBE0-D3(BJ) structures, with shared vibrational and spin–orbit terms. CCSD(T) is in a triple-zeta basis, with MP2's correction to quadruple zeta. A member may never have been made. The check that follows covers only the members that are marked as within it. On 25 measured binding enthalpies of neutral ligands (mostly CO on transition metals, and amines and ethers on group 13), ωB97M-V is off by a mean of 13 kJ/mol (12%), and misses the marks that were set beforehand."], "members": [{"member": "SiH2(NH3)", "ωB97M-V": 109.5, "PBE0-D3(BJ)": 122.7, "r²SCAN-D4": 122.3, "ωB97M(2)": 109.9, "CCSD(T)": 104.9}, {"member": "GeH2(NH3)", "ωB97M-V": 89.8, "PBE0-D3(BJ)": 99.4, "r²SCAN-D4": 104.3, "ωB97M(2)": 93.1, "CCSD(T)": 88.4}, {"member": "SnH2(NH3)", "ωB97M-V": 81.6, "PBE0-D3(BJ)": 86.3, "r²SCAN-D4": 90.6, "ωB97M(2)": 83.2, "CCSD(T)": 78.5}], "agreement": {"margin": 4.0, "all methods": {"on_each_member's_sign": {"agree": 3, "disagree": 0}, "on_each_pair's_order": {"agree": 3, "disagree": 0}}, "PBE0-D3(BJ) against ωB97M-V": {"on_each_member's_sign": {"agree": 3, "disagree": 0}, "on_each_pair's_order": {"agree": 3, "disagree": 0}, "mean_difference": 9.17, "mean_absolute_difference_as_percent_of_the_mean_size": 9.8, "mean_absolute_difference_in_changes_between_members_as_percent_of_their_mean_size": 30.5}, "r²SCAN-D4 against ωB97M-V": {"on_each_member's_sign": {"agree": 3, "disagree": 0}, "on_each_pair's_order": {"agree": 3, "disagree": 0}, "mean_difference": 12.1, "mean_absolute_difference_as_percent_of_the_mean_size": 12.9, "mean_absolute_difference_in_changes_between_members_as_percent_of_their_mean_size": 19.7}, "ωB97M(2) against ωB97M-V": {"on_each_member's_sign": {"agree": 3, "disagree": 0}, "on_each_pair's_order": {"agree": 3, "disagree": 0}, "mean_difference": 1.77, "mean_absolute_difference_as_percent_of_the_mean_size": 1.9, "mean_absolute_difference_in_changes_between_members_as_percent_of_their_mean_size": 10.4}, "CCSD(T) against ωB97M-V": {"on_each_member's_sign": {"agree": 3, "disagree": 0}, "on_each_pair's_order": {"agree": 3, "disagree": 0}, "mean_difference": -3.03, "mean_absolute_difference_as_percent_of_the_mean_size": 3.2, "mean_absolute_difference_in_changes_between_members_as_percent_of_their_mean_size": 11.5}}}, {"quantity": "the length of the bond that breaks, in Å", "methods_and_checks": ["Relaxed in PBE0-D3(BJ), in the DFT code. On 33 measured gas-phase bond lengths, PBE0-D3(BJ) is off by a mean of 0.009 Å (0.5%), and passes the marks that were set beforehand."], "members": [{"member": "SiH2(NH3)", "PBE0-D3(BJ)": 2.035}, {"member": "GeH2(NH3)", "PBE0-D3(BJ)": 2.175}, {"member": "SnH2(NH3)", "PBE0-D3(BJ)": 2.39}]}]}